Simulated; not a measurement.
{"formula": "TiRuRhAl", "space_group": "F-43m", "property": "Seebeck coefficient against doping and temperature", "of": {"carriers": "electrons"}, "method": {"name": "Boltzmann equation at a constant relaxation time, on HSE06's bands with spin–orbit coupling, as our own script fitted them to its levels and r²SCAN's", "program": "The DFT code and BoltzTraP2 26.3.1", "known_error": "In our tests on five undoped semimetals at 300 K, it had the wrong sign in two, and missed the measured coefficients by 8 to 79 μV/K, while it gave another, Fe₂VAl, a false gap of about 1 eV. In later tests with the DFT code on ScAs and WSi₂, whose bands overlap by over 1 eV, it had the right signs, and missed their small coefficients by up to 7 μV/K. In our tests on 16 doped crystals with gaps under 1 eV in r²SCAN, it missed 66 measured coefficients by 20 μV/K in the median, and nine in ten by under 70."}, "notes": ["BoltzTraP2 interpolated the bands from 191 k-points that symmetry leaves distinct, and misses further points near the edges by about 2 meV.", "In an intermetallic compound of a transition metal, HSE06 can make the gap far too wide.", "The undoped values hang on the gap, and the coefficient above all on the assumption that electrons and holes have the same relaxation time. At 300 K they hold only for a perfect crystal, since a real one's defects can outnumber so few carriers.", "Each mass is that of one parabolic band with as many electrons and the same conductivity or Seebeck coefficient. Those are of the electrons alone, and count the undoped crystal's own among them.", "While one sign of carrier conducts, the coefficient depends on how the relaxation time changes with energy, and not on its length. The second set of values has scattering in proportion to the density of states, which in doped crystals missed measurements by more, nearly always falling short, and sometimes had the wrong sign.", "The highest power factor is sought among the dopings of 10¹⁷ to 10²¹ per cm³ that give the coefficient the carriers' own sign, and leave the Fermi level within 0.5 eV of the gap.", "Doping only moves the Fermi level in the static crystal's bands, which is crude at 10²¹ per cm³. Phonon drag and polarons are left out, and whether the crystal can be so doped or so heated isn't calculated.", "The remaining notes are on the crystal's structure and ground state.", "In an intermetallic compound, boride, carbide or silicide of a transition metal, the gap in r²SCAN can be too wide as well as too narrow."], "caution": "Some of these results are doubtful; see the notes after them.", "values": {"net_doping_per_cm3": [1e+18, 1e+19, 1e+20, 1e+21], "seebeck_coefficient_microvolt_per_K": {"300 K": [-624, -426, -229, -62], "600 K": [-146, -464, -297, -112], "900 K": [30, -115, -320, -148]}, "seebeck_coefficient_with_scattering_by_density_of_states_microvolt_per_K": {"300 K": [-593, -396, -202, -43], "600 K": [325, -242, -264, -82], "900 K": [254, 224, -192, -110]}, "conductivity_over_relaxation_time_1e18_per_ohm_m_s": {"300 K": [0.077, 0.77, 7.6, 63], "600 K": [0.22, 0.69, 6.6, 57], "900 K": [1.7, 1.7, 5.9, 50]}, "undoped_seebeck_coefficient_microvolt_per_K": {"300 K": 50, "600 K": 36, "900 K": 47}, "undoped_seebeck_coefficient_with_scattering_by_density_of_states_microvolt_per_K": {"300 K": 693, "600 K": 357, "900 K": 256}, "undoped_conductivity_over_relaxation_time_1e18_per_ohm_m_s": {"300 K": 0.001, "600 K": 0.22, "900 K": 1.7}, "undoped_carriers_of_each_sign_per_cm3": {"300 K": 5500000000000000.0, "600 K": 1.3e+18, "900 K": 1.1e+19}, "fermi_level_above_the_conduction_band_bottom_eV": {"300 K": [-0.13, -0.07, 0.0, 0.12], "600 K": [-0.27, -0.19, -0.07, 0.1], "900 K": [-0.32, -0.29, -0.14, 0.07]}, "conductivity_mass_in_electron_masses": {"300 K": [0.37, 0.37, 0.37, 0.45], "600 K": [0.42, 0.42, 0.43, 0.5], "900 K": [0.49, 0.49, 0.5, 0.56]}, "seebeck_mass_in_electron_masses": {"300 K": [2.7, 2.7, 2.7, 2.1], "600 K": [2.3, 2.3, 2.3, 2.1], "900 K": [2.2, 2.2, 2.1, 2.0]}, "highest_power_factor_over_relaxation_time_1e10_W_per_m_K2_s": {"300 K": 44, "600 K": 83, "900 K": 110}, "doping_at_that_power_factor_per_cm3": {"300 K": 2e+20, "600 K": 4e+20, "900 K": 7e+20}, "seebeck_coefficient_at_that_power_factor_microvolt_per_K": {"300 K": -166, "600 K": -173, "900 K": -175}, "gap_of_these_bands_eV": 0.45}, "structure": {"cell": {"a": 6.048}, "sites": [["Ti", "4a", 0, 0, 0], ["Ru", "4c", 0.25, 0.25, 0.25], ["Rh", "4d", 0.75, 0.75, 0.75], ["Al", "4b", 0.5, 0.5, 0.5]], "relaxed_in": "r²SCAN", "starting_structure": "a calculated one from the Alexandria database"}, "ground_state": {"method": "r²SCAN", "program": "dft", "energy_above_hull_meV_per_atom": 0, "magnetic_order": "none"}, "notes_on_the_results": {"notes": ["The bands are r²SCAN's, corrected by a fit to HSE06's own levels at 58 k-points. Near the edges the fit misses a point that is left out of it by about 4 meV, on average.", "The bands have a gap of 0.45 eV, against a gap of 0.05 eV in r²SCAN with spin–orbit coupling.", "Within 0.3 eV of their bottom, the conduction bands have minima at a point near k = (0.47, 0, 0) (6 valleys) and at Γ (one valley, 0.01 eV higher). Here k is in the reciprocal axes of the conventional cell. Valleys with a barrier of under 15 meV between them count as one.", "The undoped crystal's own electrons and holes change the coefficient by 10 μV/K or more up to 10¹⁹ per cm³ at 600 K and up to 10²⁰ at 900 K, and the second set's often at heavier doping and lower temperature too. Those values, of which some even have their sign reversed, hang on the gap, and on giving electrons and holes the same relaxation time."]}, "run_times": {"this_property": ["r²SCAN+SOC single point with band energies, 7 runs (4 atoms, 1,024 k-points): from 7 s (bands at 10 k-points) to 20 s (bands at 17 k-points) on 4 vCPUs, summing to 1.7 min.", "Gaussian-process model of a hybrid's correction to the bands, 3 runs: 1 to 2 s each on 4 vCPUs (AMD EPYC), summing to 4 s.", "HSE06+SOC single point with band energies, 2 runs (4 atoms, 5×5×5 k-mesh, light settings): 47 s (bands at 28 k-points) and 54 s (bands at 20 k-points) on 16 vCPUs (Intel Xeon).", "BoltzTraP2, band interpolation and Boltzmann transport (4 atoms, 12 bands, 191 irreducible k-points): 23 s on 4 vCPUs (AMD EPYC).", "BoltzTraP2, band interpolation and search for valleys (4 atoms, 12 bands, 191 irreducible k-points): 31 s on 4 vCPUs (AMD EPYC).", "Together these used 37 vCPU-minutes."]}}